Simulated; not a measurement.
{"formula": "Sr2AgSn", "space_group": "Fm-3m", "property": "Mössbauer parameters", "of": {"nucleus": "119Sn"}, "method": {"name": "r²SCAN", "program": "dft", "known_error": "In our tests its isomer shifts missed 27 measured ones by 0.12 mm/s on average, and its splittings were typically a quarter off, and too large for tin(II)."}, "notes": ["The parameters are for atoms at rest. Velocities are for the γ ray of 23.87 keV.", "The isomer shift is against CaSnO₃ or SnO₂, from the density at the nucleus by a straight line that is fitted to the measured shifts of 27 sites. How well it ranks similar crystals hasn't been tested.", "The values leave out spin–orbit coupling."], "values": {"sites": {"Sn": {"isomer_shift_mm_per_s": 2.03, "quadrupole_splitting_mm_per_s": 0}}}, "structure": {"cell": {"a": 7.944}, "sites": [["Sr", "8c", 0.25, 0.25, 0.25], ["Ag", "4a", 0, 0, 0], ["Sn", "4b", 0.5, 0.5, 0.5]], "relaxed_in": "r²SCAN", "starting_structure": "a calculated one from the Alexandria database"}, "ground_state": {"method": "r²SCAN", "program": "dft", "energy_above_hull_meV_per_atom": 65, "magnetic_order": "none"}, "notes_on_the_results": {"notes": ["By Löwdin's projections, Sn's valence shell holds 1.36 s and 3.21 p electrons. These counts move charge from anions to cations, so they compare only between sites with like neighbours, and to about 0.03 electron. In a few test crystals an s electron was worth about +3.6 mm/s of shift, and a p electron −0.4."]}, "run_times": {"this_property": ["r²SCAN single point with electric field gradients, 2 runs (4 atoms): 10 s (15×15×15 k-mesh) and 17 s (20×20×20 k-mesh) on 4 vCPUs (AMD EPYC).", "r²SCAN single point (4 atoms, 12×12×12 k-mesh): 7 s on 4 vCPUs (AMD EPYC).", "Together these used 2.3 vCPU-minutes."]}}